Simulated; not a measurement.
{"molecule": "TaClBr2", "what": "The cross section and rate for the ionisation of dibromochlorotantalum by electrons, with its polarisability, in the gas", "formula": "Br2ClTa", "about": "Each species is calculated as one molecule in vacuum, in its lowest form found. Molecules are chosen to fill series, and some have never been made.", "series": ["The ions of MClBr2, in the gas", "The ions of TaClX2, in the gas", "The ions of TaClₙBr2, in the gas", "The ions of TaCl₃₋ₙBrₙ, in the gas", "The ions of TaClBrₙ, in the gas"], "method": {"structure": "The lowest form found of the neutral, a triplet, from starts that the learned potential OrbMol-v2 proposed. It was relaxed in ωB97X-D3(BJ), in PySCF.", "cross_section": "The binary-encounter-Bethe (BEB) model of Kim and Rudd (Phys. Rev. A 50, 3954), a formula with no fitted constant, on the binding and kinetic energies of Hartree–Fock orbitals from PySCF 2.15.1. Those are in def2-TZVP. The level with the largest share (91%) of the orbital that ωB97X-D3(BJ)'s ion lacks is moved to ωB97M-V's vertical ionisation energy, as is any that lies above that, and the others keep Hartree–Fock's energies, which are often too deep. The rates depend strongly on those levels, so they're rougher than the peak. It's the total over all the ions that a collision gives, but leaves out excitation followed by autoionisation. Orbitals of like energies are listed together. Atoms beyond Ne have that basis uncontracted, and SBKJC core potentials, after Huo and Kim (Chem. Phys. Lett. 319, 576). Ionisation from those cores is left out.", "on_G₀W₀'s_levels": "The same sum, on ωB97X-D3(BJ)'s orbitals in that basis, with their binding energies from PySCF's G₀W₀ (density-fitted, by analytic continuation), and with no level moved. Each estimates a band of the photoelectron spectrum, without spin–orbit coupling, though beyond about 20 eV a real band often breaks up into satellites. Levels that DFT puts deeper than 40 eV only keep DFT's energies, and are marked so. A level's make-up is Löwdin's, in the free atoms' orbitals. Each spin has levels of its own, which only roughly stand for the ion's multiplets.", "dipole_and_polarisability": "ωB97M-V without its VV10 term, in PySCF, with all electrons in x2c-TZVPPall and diffuse functions. The polarisability is the electronic part alone, from the dipole in small static fields."}, "checks_against_measurements": ["On 1 measured peak cross section of a transition metal's compound, BEB on Hartree–Fock's levels is off by 0.30 Å² (2.0%), but that is too few to judge. BEB on G₀W₀'s levels is off by 9.7%.", "The rates, and the cross sections away from the peak, aren't checked.", "On 23 measured first photoelectron bands of transition metals' compounds (mostly closed shells), G₀W₀ is off by a mean of 0.25 eV (2.6%) and at most 0.7 eV, which passes the limit of 5% that was set beforehand. Their deeper levels aren't checked.", "On 16 measured polarisabilities (of hydrides, halides, three metallocenes and OsO4), ωB97M-V is off by a mean of 0.31 Å³ (3.6%), which passes the limit of 6% that was set beforehand, as do its trends. It had no case like this one, so this counts as unchecked."], "doubts": ["Some of these results are doubtful; see the notes after them."], "vertical_ionisation_energy_eV": {"ωB97M-V": 7.67, "PBE0-D3(BJ)": 7.58, "r²SCAN-D4": 7.46, "B2GP-PLYP-D3(BJ)": 7.42, "CCSD(T)": 7.5}, "Hartree–Fock_orbitals_[binding_eV,kinetic_eV,electrons]": [[9.2, 36.0, 1, "moved to the ionisation energy"], [10.3, 32.7, 1], [11.5, 18.3, 2], [11.9, 17.4, 2], [12.3, 17.3, 3], [13.0, 22.8, 3], [13.5, 21.2, 2], [13.8, 22.4, 2], [14.0, 22.3, 2], [15.4, 24.8, 2], [28.0, 14.2, 4], [30.1, 15.7, 2], [48.5, 47.8, 1], [50.1, 46.3, 2], [52.3, 45.9, 3], [88.9, 36.1, 1], [90.7, 35.6, 1]], "BEB_cross_section_Å²": {"8 eV": 0.0362, "10 eV": 0.272, "12 eV": 0.66, "15 eV": 2.78, "20 eV": 6.79, "30 eV": 11.4, "50 eV": 14.7, "70 eV": 15.0, "100 eV": 14.2, "200 eV": 10.9, "500 eV": 6.19, "1000 eV": 3.71}, "its_peak": {"eV": 65, "Å²": 15.1}, "BEB_rate_coefficient_for_Maxwellian_electrons_m³_per_s": {"kT = 2 eV": {"value": 5.3e-16, "with_the_methods'_highest_and_lowest_ionisation_energies": [5.3e-16, 5.8e-16]}, "kT = 3 eV": {"value": 3.9e-15, "with_the_methods'_highest_and_lowest_ionisation_energies": [3.9e-15, 4.1e-15]}, "kT = 5 eV": {"value": 2.4e-14, "with_the_methods'_highest_and_lowest_ionisation_energies": [2.4e-14, 2.4e-14]}, "kT = 10 eV": {"value": 1.2e-13, "with_the_methods'_highest_and_lowest_ionisation_energies": [1.2e-13, 1.2e-13]}}, "on_G₀W₀'s_levels": {"G₀W₀_levels_[binding_eV,kinetic_eV,electrons,make-up]": [[7.5, 38.1, 1, "67% Ta 5d, 31% Br 4p"], [8.7, 31.8, 1, "73% Ta 5d, 24% Ta 6s"], [11.0, 18.6, 2, "96% Br 4p"], [11.3, 17.7, 2, "91% Br 4p"], [11.7, 17.7, 3, "88% Br 4p"], [11.7, 20.9, 1, "69% Br 4p, 30% Ta 5d"], [12.2, 22.4, 2, "66% Br 4p, 29% Cl 3p"], [12.7, 21.7, 2, "71% Br 4p"], [13.1, 22.8, 4, "74% Cl 3p"], [14.3, 24.6, 2, "68% Cl 3p"], [23.9, 14.4, 4, "90% Br 4s"], [25.4, 15.7, 2, "87% Cl 3s"], [45.2, 46.9, 2, "99% Ta 5p", "DFT's"], [46.7, 46.1, 4, "98% Ta 5p", "DFT's"], [80.6, 36.5, 2, "99% Ta 5s", "DFT's"]], "BEB_cross_section_Å²": {"8 eV": 0.0619, "10 eV": 0.428, "12 eV": 1.14, "15 eV": 4.01, "20 eV": 8.42, "30 eV": 13.5, "50 eV": 16.8, "70 eV": 17.0, "100 eV": 16.0, "200 eV": 12.1, "500 eV": 6.82, "1000 eV": 4.07}, "its_peak": {"eV": 62, "Å²": 17.1}, "BEB_rate_coefficient_for_Maxwellian_electrons_m³_per_s": {"kT = 2 eV": 7.8e-16, "kT = 3 eV": 5.4e-15, "kT = 5 eV": 3.1e-14, "kT = 10 eV": 1.4e-13}, "agreement": "Its first level, at 7.46 eV, is 2% below ωB97M-V's vertical ionisation energy without its spin–orbit shift. Its peak is 14% above that on Hartree–Fock's levels, and its rate at kT = 3 eV is 38% above theirs."}, "in_ωB97M-V": {"dipole_moment_D": 0.87, "mean_polarisability_Å³": 15.6}, "atoms_in_ωB97X-D3(BJ)_Å": "Ta 0.000 0.000 0.000; Cl -0.442 1.143 -1.906; Br -1.559 -0.311 1.838; Br 2.116 -1.094 0.484", "notes_on_the_results": {"doubts": ["The methods disagree on the spin of TaClBr2: the singlet is lower in ωB97M-V, by up to 0.02 eV. The relaxed TaClBr2 is taken as the triplet in every method."]}, "run_times": ["ωB97X-D3(BJ) relaxations of a neutral species, with its vibrations, and its single points in four functionals and with spin–orbit coupling, and its ions at that structure, its Hartree–Fock orbitals and its dipole in small fields, in PySCF (4 atoms): 966 s on 8 vCPUs (Intel Xeon).", "ωB97X-D3(BJ) single points of a neutral and its cation, with the neutral's Hartree–Fock orbitals and G0W0 levels, in PySCF (4 atoms): 131 s on 4 vCPUs (Intel Xeon)."]}